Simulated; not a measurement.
{"compound": "Al2Cu2(OtBu)8", "formula": "C32H72Al2Cu2O8", "g_per_mol": 766.0, "ligands_with_charges_guessed_from_their_bond_lengths": {"OtBu": "CC(C)(C)[O-], bound 4 by 1 O, 4 by 1 O to 2 metal atoms"}, "crystal": "The start is a measured structure (at 293 K, Michael Veith et al., 2008, doi:10.1021/ic701729y; COD 4304256). As it's used here, it's in P-1 and is made of molecules, with 1 C32H72Al2Cu2O8 in a primitive cell.", "method": "Plane-wave PAW DFT in VASP 6.6.1, at 520 eV, without spin–orbit coupling. rev-vdW-DF2 relaxed the crystal, with its cell and in its starting symmetry unless a mode at Γ proved clearly unstable, and the free molecule. r²SCAN-D4, r²SCAN+rVV10 and, in all but the dearest crystals, PBE0-D4 are single points on those structures. The compound is taken to stay this crystal and to evaporate whole: melting, other crystal forms, the loss of a ligand and decomposition weren't calculated, so a value doesn't show that it can be sublimed. Each molecule is in a cube that keeps it over 9 Å from its images, with a dipole correction. The crystal's k-mesh is 2×2×2 for its energies, in a primitive cell of 9.1×10.1×11.3 Å, and repeats over at least 10.5 Å for its relaxation. PBE0's exact exchange is cut off at 7 Å in both phases. No larger or smaller molecule was tried in the vapour. Its vibrations weren't calculated, so it has no vapour pressure, and the crystal's stability is untested.", "known_errors": ["In a check against measurements, rev-vdW-DF2 met our marks for enthalpies and temperatures, but missed our mark for changes between like compounds. They're mostly halides, carbonyls, cyclopentadienyls and β-diketonates, with no amide or alkoxide. Some vibrations, single points and gases' shapes were redone after its first scores.", "On 69 measured crystals the enthalpy's mean error was 13% in rev-vdW-DF2, 13% in r²SCAN-D4, 19% in r²SCAN+rVV10 and 11% in PBE0-D4, with biases of +8%, +3%, +17% and +3%. Part of that is the measurements', as two of one compound differ by 13% on average, in the 39 that have several. In rev-vdW-DF2 the change between 92 like pairs was off by 14 kJ/mol (81% of its mean size), with the right sign in 40 of the 53 changes of 10 kJ/mol or more.", "On 29, the kelvins at which a measured pressure is reached were off by 8%, 12%, 8% and 12%, in that order of methods, and the pressures by a mean 1.0, 1.6, 1.0 and 1.7 powers of ten. For the 16 metal-organics, hypothetical packings included, log10 of the calculated pressure over the measured one averaged +1.2, +1.9, +0.1 and +2.4, and 9 M(acac)3's entropies of sublimation were 12 to 20% too high, which r²SCAN+rVV10's high enthalpies offset.", "Hypothetical packings were off by 24% in 25 enthalpies and 15% in 6 temperatures, in rev-vdW-DF2. The worst temperature, ZrBr4's, was off by -44%.", "A second DFT program, our DFT code, repeated 44 early crystals' static energies on the same structures. It differed by a mean 1.5% in r²SCAN+rVV10, but was always lower in rev-vdW-DF2: by 4 to 7% for compounds with carbon, and by up to 18% for halides.", "In small crystals, 680 eV (six tested) or finer grids (five) moved the static energies by 0.6% at most. Another 3 Å on the least vacuum and the mesh's least repeat (eleven) moved them by up to 0.3%, or 2% in SbI3. A larger cell for the vibrations moved six crystals' entropies by up to 1.6%, and their lowest optical modes by up to 7%, but in 39 whose first cell had forces of over 0.04 eV/Å it moved the entropy by up to 6%, and in 17 of those a low mode by 10 to 58%. ", "For a random 30 early molecules of over 35 atoms, a longer search of the gas's shapes, from another seed, gained at most 0.6 kJ/mol (0.3% of the static energy). "], "spin": {"net_unpaired_electrons": "0", "about": "No other spin of the crystal's own molecule was calculated."}, "sublimation": [{"change": "Al2Cu2(OtBu)8, crystal → Al2Cu2(OtBu)8, gas", "static_energy_kJ_per_mol": {"rev-vdW-DF2": 178.4, "r²SCAN-D4": 150.8, "r²SCAN+rVV10": 181.2, "PBE0-D4": 139.3, "range": "41.9 kJ/mol, 26% of their mean size"}, "enthalpy_at_298_K_kJ_per_mol_guessed_as_2RT_less": {"rev-vdW-DF2": 173.4, "r²SCAN-D4": 145.9, "r²SCAN+rVV10": 176.3, "PBE0-D4": 134.3, "range": "42.0 kJ/mol, 27% of their mean size"}}], "parts_of_the_first_static_energy_kJ_per_mol": {"parting_the_rigid_molecules_in_rev-vdW-DF2": 186.7, "their_relaxing_in_the_gas_in_rev-vdW-DF2": -8.3, "the_D4_term_of_r²SCAN-D4": 117.3, "the_D4_term_of_PBE0-D4": 176.8}, "in_rev-vdW-DF2": {"mean_bonds_Å": {"measured": {"Al–O": 1.752, "Cu–O": 1.887, "Cu–Cu": 2.687}, "relaxed_crystal": {"Al–O": 1.778, "Cu–O": 1.882, "Cu–Cu": 2.579}, "gas": {"Al–O": 1.774, "Cu–O": 1.883, "Cu–Cu": 2.612}}, "crystal": {"density_g_per_cm3": 1.272, "short_contacts_between_molecules_Å": {"C···C": 3.36, "C···H": 2.84, "H···H": 2.28}, "space_group": "P-1", "hall_symbol": "-P 1", "cell_Å_and_degrees": [9.13, 10.08, 11.259, 97.349, 101.609, 95.112], "fractional_sites": "Cu 0.0940 0.4153 0.0293; Al 0.1320 0.6582 0.2161; O 0.1522 0.7259 0.3683; O 0.2548 0.7211 0.1318; O 0.1428 0.4770 0.1994; O 0.9377 0.6598 0.1367; C 0.2126 0.9670 0.4322; C 0.4076 0.8089 0.4772; C 0.1898 0.8071 0.5823; C 0.1381 0.9129 0.0596; C 0.4174 0.9247 0.1363; C 0.2887 0.7787 0.9384; C 0.2082 0.4188 0.4052; C 0.4060 0.4525 0.2802; C 0.2086 0.2522 0.2221; C 0.8102 0.8068 0.2590; C 0.8130 0.5621 0.2840; C 0.6637 0.6269 0.0920; C 0.2397 0.8258 0.4626; C 0.2738 0.8331 0.0685; C 0.2425 0.4008 0.2773; C 0.8053 0.6634 0.1936; H 0.0929 0.9813 0.4228; H 0.2450 0.9809 0.3452; H 0.2790 0.0459 0.5047; H 0.4445 0.8204 0.3912; H 0.4277 0.7078 0.4995; H 0.4770 0.8842 0.5514; H 0.0689 0.8180 0.5720; H 0.2535 0.8827 0.6591; H 0.2077 0.7060 0.6056; H 0.1207 0.9521 0.1511; H 0.0351 0.8479 0.0095; H 0.1536 0.9989 0.0101; H 0.5162 0.8692 0.1397; H 0.4100 0.9612 0.2312; H 0.4350 0.0131 0.0901; H 0.3835 0.7178 0.9415; H 0.3073 0.8612 0.8856; H 0.1844 0.7142 0.8900; H 0.0894 0.3827 0.4006; H 0.2289 0.5252 0.4471; H 0.2794 0.3596 0.4642; H 0.4283 0.4385 0.1872; H 0.4839 0.3975 0.3381; H 0.4303 0.5607 0.3171; H 0.0901 0.2148 0.2176; H 0.2810 0.1921 0.2790; H 0.2307 0.2354 0.1288; H 0.9116 0.8318 0.3327; H 0.8111 0.8799 0.1940; H 0.7103 0.8155 0.2993; H 0.9136 0.5894 0.3586; H 0.7127 0.5609 0.3244; H 0.8162 0.4602 0.2368; H 0.6587 0.6993 0.0260; H 0.6612 0.5245 0.0425; H 0.5620 0.6304 0.1306"}, "gas": {"Al2Cu2(OtBu)8": {"search": "The learned potential OrbMol-v2 relaxed 40 shaken starts, with any groups turned, and no other isomer tried. DFT relaxed the shape that it has in the crystal's start, and the potential's lowest. The first ended lower, by 0.5 kJ/mol.", "ligand_atoms_at_bonding_distance": "Cu has 2 O (×2); Al has 4 O (×2)", "dipole_D": 0.0, "structure_Å": "Cu 0.351 -0.952 -0.823; Cu -0.351 0.952 0.823; Al -1.574 -1.758 1.236; Al 1.574 1.758 -1.236; O -2.973 -2.621 1.735; O -0.044 -2.008 2.011; O 2.973 2.621 -1.735; O 0.044 2.008 -2.011; O -1.192 -2.000 -0.533; O -1.927 0.025 1.253; O 1.927 -0.025 -1.253; O 1.192 2.000 0.533; C -3.510 -3.205 4.027; C -2.867 -4.962 2.358; C -5.046 -3.730 2.117; C -0.294 -0.835 4.136; C 0.693 -3.151 3.989; C 1.940 -1.185 3.053; C 3.510 3.205 -4.027; C 2.867 4.962 -2.358; C 5.046 3.730 -2.117; C 0.294 0.835 -4.136; C -0.693 3.151 -3.989; C -1.940 1.185 -3.053; C -2.885 -3.476 -1.443; C -0.614 -4.356 -0.743; C -0.851 -2.884 -2.766; C -3.909 0.571 2.522; C -4.065 0.014 0.066; C -2.992 2.161 0.807; C 3.909 -0.571 -2.522; C 4.065 -0.014 -0.066; C 2.992 -2.161 -0.807; C 2.885 3.476 1.443; C 0.614 4.356 0.743; C 0.851 2.884 2.766; C -3.578 -3.615 2.549; C 0.552 -1.794 3.287; C 3.578 3.615 -2.549; C -0.552 1.794 -3.287; C -1.385 -3.192 -1.368; C -3.235 0.694 1.156; C 3.235 -0.694 -1.156; C 1.385 3.192 1.368; H -3.988 -2.225 4.179; H -2.464 -3.136 4.361; H -4.025 -3.942 4.663; H -1.799 -4.869 2.611; H -2.951 -5.298 1.313; H -3.309 -5.738 3.004; H -5.555 -2.762 2.247; H -5.580 -4.488 2.713; H -5.112 -4.013 1.055; H -1.307 -1.237 4.289; H -0.386 0.140 3.632; H 0.164 -0.674 5.126; H 1.268 -3.840 3.351; H -0.297 -3.597 4.171; H 1.211 -3.050 4.957; H 2.565 -1.882 2.474; H 2.452 -0.968 4.005; H 1.843 -0.250 2.480; H 3.988 2.225 -4.179; H 2.464 3.136 -4.361; H 4.025 3.942 -4.663; H 1.799 4.869 -2.611; H 2.951 5.298 -1.313; H 3.309 5.738 -3.004; H 5.555 2.762 -2.247; H 5.580 4.488 -2.713; H 5.112 4.013 -1.055; H 1.307 1.237 -4.289; H 0.386 -0.140 -3.632; H -0.164 0.674 -5.126; H -1.268 3.840 -3.351; H 0.297 3.597 -4.171; H -1.211 3.050 -4.957; H -2.565 1.882 -2.474; H -2.452 0.968 -4.005; H -1.843 0.250 -2.480; H -3.408 -2.627 -1.911; H -3.301 -3.626 -0.438; H -3.072 -4.377 -2.048; H 0.458 -4.115 -0.683; H -0.735 -5.270 -1.346; H -0.974 -4.563 0.275; H -1.377 -2.022 -3.202; H -0.997 -3.752 -3.427; H 0.229 -2.657 -2.735; H -4.072 -0.488 2.766; H -3.276 1.022 3.302; H -4.882 1.087 2.519; H -4.239 -1.043 0.319; H -5.042 0.513 -0.032; H -3.546 0.070 -0.902; H -2.430 2.663 1.612; H -2.426 2.253 -0.134; H -3.953 2.686 0.688; H 4.072 0.488 -2.766; H 3.276 -1.022 -3.302; H 4.882 -1.087 -2.519; H 4.239 1.043 -0.319; H 5.042 -0.513 0.032; H 3.546 -0.070 0.902; H 2.430 -2.663 -1.612; H 2.426 -2.253 0.134; H 3.953 -2.686 -0.688; H 3.408 2.627 1.911; H 3.301 3.626 0.438; H 3.072 4.377 2.048; H -0.458 4.115 0.683; H 0.735 5.270 1.346; H 0.974 4.563 -0.275; H 1.377 2.022 3.202; H 0.997 3.752 3.427; H -0.229 2.657 2.735"}}}, "doubts": ["Some of these results are doubtful; see the notes after them."], "notes_on_the_results": {"doubts": ["In the relaxed crystal Cu–Cu is over 4% from the measured length, so the spin, the functional or the measured structure may be wrong."]}, "run_times": ["r²SCAN single point on a molecule, to choose its spin, in VASP (116 atoms): 110 s on 32 vCPUs (AMD EPYC).", "rev-vdW-DF2 relaxation of a crystal and its cell in VASP (116 atoms): 964 s on 16 vCPUs (AMD EPYC).", "single points on a crystal, up to r²SCAN+rVV10, in VASP (116 atoms): 589 s on 16 vCPUs (Intel Xeon).", "single points on a crystal, up to PBE0, in VASP (116 atoms): 6,061 s on 32 vCPUs (AMD EPYC).", "rev-vdW-DF2 single point on a molecule in its crystal's shape, in VASP (116 atoms): 236 s on 32 vCPUs (AMD EPYC).", "a search of a molecule's shapes, with the learned potential OrbMol-v2 (116 atoms): 665 s on 8 vCPUs (AMD EPYC).", "rev-vdW-DF2 relaxation of a molecule in VASP, 2 runs (116 atoms): 1,574 to 3,615 s each on 32 vCPUs (AMD EPYC, Intel Xeon).", "single points on a molecule, up to r²SCAN+rVV10, in VASP (116 atoms): 1,686 s on 32 vCPUs (AMD EPYC).", "single points on a molecule, up to PBE0, in VASP (116 atoms): 1,394 s on 32 vCPUs (AMD EPYC)."]}